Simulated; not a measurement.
{"material": "amorphous SiO₂/largely crystalline HfO₂ with an oxide layer of 75% Mg and 25% Ge", "family": "dipole layers between amorphous silica and largely crystalline hafnia", "design": {"dopant": "Ge", "codopant": "Mg", "share": 75}, "added_cations_1e14_per_cm2": {"Ge": 1.81, "Mg": 5.44}, "method": "Learned potentials made this structure. NEP89 quenched the two films, and PET-MAD relaxed them, and then, with every mass set to 25 u, melted the middle of the stack at 5000 K, held it at 3200 K for 4.5 ps, cooled it to 1400 K in 9 ps and then to 100 K, and relaxed it. r²SCAN at 500 eV (PAW, Γ point, dipole correction) then relaxed it for up to 12 steps, towards 0.12 eV/Å. Atoms tagged 0 stayed where the potentials put them, and those tagged 2 moved as one body. The undoped stacks' and crystalline oxides' values were calculated beforehand in the DFT code, with the same PAW files. A threshold shift is the vacuum step of a blank, which is the same stack with a layer of HfO₂, less this stack's.", "check_against_measurements": "This method missed its check: for six elements, differences between mean shifts were 0.32 V off, where 0.25 was allowed and predicting no change gives 0.44. That supports a large change's direction, and not its size. The other quantities are unchecked. No measured shift was compared for Ge.", "limits": "There is no silicon channel, gate metal or fixed charge, and the layer was put at the interface by hand. The potentials have no explicit long-range electrostatics. PET-MAD's energies favour large dipoles more than r²SCAN's do, so it probably exaggerates differences between layers. The slab's free faces can set its gap. The melt's height is fixed by an assumed volume for each oxide, which the added thickness mostly repeats.", "note": "This is one small glass. Its step scatters from glass to glass by 0.6 to 1.2 V, depending on the layer, so only the mean of many is a prediction. A state's shares are as the DFT code divides it among the atoms, and another division would give other shares.", "zero_of_the_shifts": "The blank only adds HfO₂ to HfO₂, which should shift nothing, yet its vacuum step lies 0.26 ± 0.05 V from that of the stack with no layer, for an unknown cause. So the zero of these shifts is unsure by about that much, and those from the blank were mostly more negative than the measured ones.", "threshold_shift_of_all_cells_V": {"mean": -0.305, "standard_error": 0.086, "cells": 127, "mean_from_the_stack_with_no_layer": -0.042}, "r2SCAN": {"vacuum_step_hafnia_less_silica_eV": -1.183, "slab_gap_eV": 3.526, "highest_filled_state_shares": {"O": 0.95, "Si": 0.03, "Hf": 0.0, "Mg": 0.02, "Ge": 0.0}, "lowest_empty_state_shares": {"O": 0.39, "Si": 0.0, "Hf": 0.6, "Mg": 0.0, "Ge": 0.01}, "threshold_shift_V": -0.199, "largest_force_left_eV_per_angstrom": 0.073, "dopants": {"Ge": {"effective_coordination_number": 4.43, "oxygen_bond_angstrom": 1.798, "share_of_its_oxygens_on_Si": 0.22, "share_of_its_oxygens_on_Hf": 0.56}, "Mg": {"effective_coordination_number": 4.55, "oxygen_bond_angstrom": 2.031, "share_of_its_oxygens_on_Si": 0.48, "share_of_its_oxygens_on_Hf": 0.52}}, "Si_O_Si_bridges": 43, "oxygens_on_one_Si": 10, "O_O_bonds": 0}, "structure_from_the_learned_potentials": {"cell_angstrom": [10.5, 10.5, 28.0], "elements": "O O O O O O O O Si O Si O O O Si O Si O O Si O Si O O Si Si Si O O O Si O O O Si O Si O O O Si O O O O O O O O Si Si Si Si O Si O O O O Si O O Si O Si O Si O O O Si Si Hf O O Hf Hf O O O O Hf O O O O O Hf O Hf O O O O Hf O O Hf O Hf O Hf O O O O O O Hf O O O O Hf Hf Hf O Hf O O Hf O O O Hf O Hf O O O Hf Hf O O Hf O Hf O O O Hf O Hf O Mg O O O O Mg O Mg Ge O O O O Mg Mg O Mg Ge", "tags": "001010101101101100101000000111100101010101101000101000101111001110101011212122221212212111121121211212122211222212112122112122122122112111121211111111111111111111", "positions_angstrom": [[5.346, 7.885, 5.42], [6.791, 5.822, 5.82], [6.399, 0.319, 10.169], [0.037, 2.566, 6.636], [4.807, 4.912, 10.935], [3.437, 4.273, 8.055], [6.996, 4.195, 12.339], [1.665, 0.792, 5.668], [3.854, 8.874, 11.492], [7.72, 8.358, 12.465], [1.586, 2.216, 6.43], [7.352, 5.187, 9.866], [1.139, 6.763, 13.876], [2.336, 8.826, 7.166], [7.437, 9.968, 9.281], [1.908, 4.006, 9.837], [7.77, 0.373, 6.268], [4.191, 5.452, 5.796], [6.467, 2.912, 10.176], [1.474, 7.513, 7.642], [5.266, 1.571, 12.077], [8.383, 5.905, 6.09], [7.542, 0.557, 7.864], [5.347, 9.317, 7.616], [9.937, 8.491, 5.88], [5.214, 8.133, 8.731], [2.143, 9.734, 5.805], [1.919, 1.924, 14.532], [5.113, 8.745, 12.52], [4.209, 8.276, 9.98], [9.035, 9.138, 11.856], [5.153, 6.782, 7.815], [8.458, 3.424, 7.955], [2.904, 2.551, 12.134], [2.932, 2.97, 8.87], [3.382, 10.423, 11.334], [5.375, 6.476, 6.218], [7.908, 1.607, 11.947], [8.534, 5.994, 7.715], [2.558, 8.099, 12.06], [9.028, 3.075, 6.457], [2.982, 4.441, 13.82], [9.977, 4.97, 9.597], [8.937, 9.77, 5.969], [1.357, 5.923, 11.415], [9.098, 7.178, 5.343], [3.725, 9.862, 5.364], [1.899, 6.135, 6.863], [8.741, 9.693, 10.311], [8.52, 4.809, 8.825], [6.349, 7.995, 13.3], [2.922, 4.879, 6.624], [5.168, 9.394, 5.988], [10.449, 7.977, 7.334], [8.529, 1.196, 13.374], [0.84, 8.941, 5.101], [6.785, 8.452, 9.23], [10.338, 8.13, 11.888], [9.386, 10.343, 12.936], [2.025, 3.056, 13.462], [6.382, 10.398, 5.554], [2.355, 1.893, 7.816], [1.175, 7.304, 12.354], [3.81, 2.083, 9.856], [6.558, 1.616, 11.104], [8.192, 1.866, 5.76], [3.816, 1.472, 11.381], [2.261, 3.598, 5.832], [1.448, 6.829, 9.132], [8.988, 4.465, 5.605], [0.993, 5.417, 9.889], [6.296, 4.394, 10.847], [3.856, 2.441, 22.474], [9.213, 0.628, 18.695], [2.567, 4.194, 22.844], [2.377, 5.76, 15.228], [1.191, 4.193, 21.374], [0.069, 9.443, 21.078], [7.848, 5.936, 20.884], [7.843, 9.438, 20.883], [0.642, 4.362, 15.538], [3.853, 9.441, 22.475], [9.268, 7.706, 19.232], [5.322, 5.942, 21.076], [5.007, 7.691, 22.895], [8.387, 5.586, 14.376], [2.595, 9.441, 20.892], [5.324, 4.089, 17.293], [3.959, 7.552, 18.384], [0.041, 4.291, 17.502], [6.26, 4.019, 15.216], [7.813, 7.69, 22.836], [6.716, 0.673, 19.268], [6.464, 6.232, 17.092], [1.19, 7.694, 21.376], [1.117, 9.451, 17.484], [2.562, 0.691, 22.846], [5.068, 7.92, 16.639], [1.54, 7.663, 19.277], [3.859, 5.941, 22.472], [1.388, 6.169, 17.201], [6.442, 4.193, 21.369], [6.657, 4.228, 18.999], [10.254, 7.694, 22.899], [5.009, 4.192, 22.897], [2.565, 7.694, 22.848], [5.887, 6.43, 13.323], [1.449, 4.223, 19.103], [9.102, 9.441, 22.467], [2.599, 5.945, 20.891], [0.071, 2.444, 21.078], [5.318, 9.443, 21.079], [4.019, 4.166, 19.024], [9.103, 2.442, 22.468], [5.323, 0.709, 17.733], [2.792, 9.386, 18.737], [5.005, 0.692, 22.899], [2.755, 2.44, 18.751], [7.812, 0.694, 22.832], [10.252, 0.692, 22.896], [0.059, 7.673, 17.75], [4.138, 2.358, 17.222], [7.814, 4.195, 22.845], [6.727, 7.723, 19.258], [6.435, 0.693, 21.367], [7.845, 2.45, 20.884], [7.922, 9.313, 18.764], [0.074, 5.944, 21.083], [10.256, 4.191, 22.898], [1.421, 0.648, 19.22], [1.188, 0.693, 21.374], [9.103, 5.94, 22.47], [9.207, 2.504, 14.1], [6.665, 8.282, 14.906], [6.437, 7.693, 21.366], [3.672, 5.13, 16.782], [2.867, 5.843, 18.699], [9.92, 0.504, 16.131], [4.069, 9.694, 17.08], [2.597, 2.439, 20.892], [7.874, 5.979, 18.782], [5.319, 2.443, 21.078], [8.096, 2.52, 18.71], [9.286, 5.985, 17.23], [3.087, 4.623, 11.7], [3.909, 0.667, 19.156], [9.177, 4.237, 19.116], [0.761, 3.705, 12.748], [3.737, 7.302, 15.389], [8.146, 9.92, 15.711], [7.463, 0.799, 14.537], [8.036, 6.869, 15.85], [0.237, 0.594, 17.703], [1.075, 2.255, 17.418], [8.899, 8.512, 16.844], [6.634, 9.672, 17.17], [9.072, 2.999, 16.928], [9.944, 4.444, 13.887], [7.678, 2.564, 15.536], [6.636, 2.29, 17.234], [0.259, 2.129, 15.414], [6.794, 5.025, 13.855]]}, "structure_after_r2SCAN": {"cell_angstrom": [10.5, 10.5, 28.0], "elements": "O O O O O O O O Si O Si O O O Si O Si O O Si O Si O O Si Si Si O O O Si O O O Si O Si O O O Si O O O O O O O O Si Si Si Si O Si O O O O Si O O Si O Si O Si O O O Si Si Hf O O Hf Hf O O O O Hf O O O O O Hf O Hf O O O O Hf O O Hf O Hf O Hf O O O O O O Hf O O O O Hf Hf Hf O Hf O O Hf O O O Hf O Hf O O O Hf Hf O O Hf O Hf O O O Hf O Hf O Mg O O O O Mg O Mg Ge O O O O Mg Mg O Mg Ge", "tags": "001010101101101100101000000111100101010101101000101000101111001110101011212122221212212111121121211212122211222212112122112122122122112111121211111111111111111111", "positions_angstrom": [[5.346, 7.885, 5.42], [6.791, 5.822, 5.82], [6.283, 0.269, 10.069], [0.037, 2.566, 6.636], [4.73, 4.914, 10.758], [3.437, 4.273, 8.055], [6.839, 4.083, 12.196], [1.665, 0.792, 5.668], [3.77, 8.901, 11.41], [7.651, 8.323, 12.263], [1.586, 2.216, 6.43], [7.329, 5.171, 9.836], [0.964, 6.861, 13.775], [2.336, 8.826, 7.166], [7.384, 9.961, 9.215], [1.889, 4.0, 9.811], [7.77, 0.373, 6.268], [4.191, 5.452, 5.796], [6.349, 2.889, 9.99], [1.474, 7.513, 7.642], [5.228, 1.566, 11.988], [8.383, 5.905, 6.09], [7.542, 0.557, 7.864], [5.347, 9.317, 7.616], [9.937, 8.491, 5.88], [5.214, 8.133, 8.731], [2.143, 9.734, 5.805], [1.763, 1.904, 14.353], [5.046, 8.802, 12.402], [4.15, 8.291, 9.922], [8.971, 9.122, 11.697], [5.153, 6.782, 7.815], [8.458, 3.424, 7.955], [2.852, 2.566, 12.042], [2.932, 2.97, 8.87], [3.278, 10.439, 11.285], [5.375, 6.476, 6.218], [7.867, 1.588, 11.687], [8.534, 5.994, 7.715], [2.489, 8.113, 11.978], [9.028, 3.075, 6.457], [2.783, 4.452, 13.653], [9.961, 4.97, 9.598], [8.937, 9.77, 5.969], [1.324, 5.922, 11.387], [9.098, 7.178, 5.343], [3.725, 9.862, 5.364], [1.899, 6.135, 6.863], [8.716, 9.727, 10.183], [8.52, 4.809, 8.825], [6.272, 7.974, 13.083], [2.922, 4.879, 6.624], [5.168, 9.394, 5.988], [10.449, 7.977, 7.334], [8.393, 1.163, 13.144], [0.84, 8.941, 5.101], [6.776, 8.421, 9.219], [10.275, 8.129, 11.702], [9.282, 10.313, 12.793], [1.862, 3.045, 13.292], [6.382, 10.398, 5.554], [2.355, 1.893, 7.816], [1.095, 7.338, 12.245], [3.808, 2.058, 9.815], [6.462, 1.607, 10.938], [8.192, 1.866, 5.76], [3.761, 1.468, 11.334], [2.261, 3.598, 5.832], [1.435, 6.823, 9.126], [8.988, 4.465, 5.605], [0.979, 5.406, 9.866], [6.202, 4.356, 10.693], [3.594, 2.389, 22.167], [8.956, 0.584, 18.397], [2.305, 4.142, 22.537], [2.177, 5.778, 15.038], [0.928, 4.141, 21.067], [-0.194, 9.392, 20.771], [7.586, 5.885, 20.576], [7.58, 9.386, 20.576], [0.425, 4.315, 15.277], [3.59, 9.389, 22.168], [9.01, 7.655, 18.961], [5.059, 5.89, 20.769], [4.744, 7.64, 22.588], [8.211, 5.537, 14.158], [2.332, 9.39, 20.584], [5.089, 4.032, 17.026], [3.715, 7.508, 18.121], [-0.207, 4.244, 17.218], [6.033, 4.004, 14.98], [7.55, 7.638, 22.529], [6.446, 0.619, 18.96], [6.262, 6.186, 16.817], [0.927, 7.642, 21.069], [0.864, 9.401, 17.185], [2.299, 0.64, 22.539], [4.881, 7.885, 16.425], [1.288, 7.62, 18.984], [3.596, 5.889, 22.165], [1.164, 6.143, 16.925], [6.179, 4.141, 21.062], [6.409, 4.175, 18.707], [9.991, 7.642, 22.592], [4.746, 4.14, 22.59], [2.302, 7.642, 22.54], [5.778, 6.42, 13.041], [1.204, 4.182, 18.802], [8.839, 9.389, 22.16], [2.336, 5.893, 20.584], [-0.192, 2.392, 20.771], [5.055, 9.392, 20.772], [3.776, 4.11, 18.766], [8.841, 2.391, 22.161], [5.05, 0.67, 17.43], [2.538, 9.344, 18.436], [4.742, 0.641, 22.592], [2.504, 2.399, 18.459], [7.549, 0.642, 22.525], [9.989, 0.641, 22.589], [-0.187, 7.626, 17.488], [3.879, 2.329, 16.932], [7.552, 4.143, 22.538], [6.46, 7.686, 18.937], [6.172, 0.642, 21.06], [7.583, 2.399, 20.577], [7.663, 9.271, 18.462], [-0.189, 5.893, 20.776], [9.993, 4.139, 22.591], [1.16, 0.588, 18.922], [0.926, 0.641, 21.067], [8.84, 5.889, 22.163], [9.025, 2.479, 13.879], [6.567, 8.231, 14.68], [6.175, 7.641, 21.059], [3.453, 5.104, 16.552], [2.634, 5.798, 18.434], [9.673, 0.464, 15.836], [3.811, 9.641, 16.805], [2.334, 2.388, 20.585], [7.637, 5.931, 18.49], [5.056, 2.392, 20.771], [7.842, 2.471, 18.415], [9.067, 5.949, 16.957], [3.063, 4.641, 11.62], [3.643, 0.63, 18.856], [8.927, 4.186, 18.834], [0.598, 3.632, 12.531], [3.605, 7.256, 15.136], [7.915, 9.866, 15.413], [7.26, 0.765, 14.239], [7.846, 6.836, 15.597], [-0.02, 0.539, 17.408], [0.818, 2.205, 17.143], [8.663, 8.497, 16.601], [6.373, 9.635, 16.865], [8.822, 2.959, 16.65], [9.747, 4.38, 13.629], [7.442, 2.512, 15.259], [6.387, 2.235, 16.938], [0.063, 2.084, 15.155], [6.616, 5.002, 13.646]]}, "run_times": ["melt and quench of 2 cells with the learned potential PET-MAD, 64 runs (162 atoms): 1,965 to 5,062 s each on 4 vCPUs (AMD EPYC, Intel Xeon).", "r²SCAN relaxation, 128 runs (162 atoms): 95 to 1,274 s each on 16 vCPUs (AMD EPYC, Intel Xeon).", "HSE06 single point, 3 runs (162 atoms): 422 to 584 s each on 16 vCPUs (AMD EPYC)."]}